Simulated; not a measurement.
{"formula": "Hf3Ti2Bi4", "space_group": "C2/m", "property": "relaxed structure and formation energy", "method": {"name": "r²SCAN", "program": "dft", "known_error": "On compounds other than oxides and halides in our tests, it missed measured formation enthalpies by 0.06 eV per atom and volumes by 1.6% on average. Its competing phases and elements may have used any of our builds. Put on one zero, their energies agreed within 0.13 meV per atom in nine of ten, but about one magnetic run in fifty ended in another state."}, "notes": ["A learned potential took the relaxation's first steps, and DFT finished it. No distortion of lower symmetry was looked for, except any that an order of spins or orbitals brings, so the crystal may be unstable against one.", "The values with spin–orbit coupling rest on a further run, with no atom moved and the spins started along c. All the others leave it out. In our tests on four compounds of Pb, formation energies lay 0.12 eV per atom below measured enthalpies on average without the coupling, and 0.03 below with it.", "The hull is built from a list of measured and predicted phases of these elements, in the same method. Most of those were relaxed by a learned potential and then loosely by DFT, which in a few left the potential's cell as it was.", "In our tests the cohesive energies of 22 transition metals missed by 0.4 eV per atom on average, and a compound carries its elements' errors in proportion.", "Without spin–orbit coupling, which lowers free atoms of Tl, Pb, Bi and Po, the cohesive energy is too high.", "The states at the Fermi level are averaged over about 0.1 eV.", "A label such as Hf1 counts that element's sites, in the structure's order.", "The formation energy is relative to hcp Hf, ω-Ti (lower in r²SCAN than its usual form) and rhombohedral Bi.", "Our list of phases has no other structure of this formula, so none was compared.", "r²SCAN can give a metal moments that are too large, or that the real one lacks, and can choose the wrong order."], "structure": {"cell": {"a": 14.459, "b": 3.907, "c": 9.501, "beta": 128.79}, "sites": [["Hf", "2a", 0, 0, 0], ["Hf", "4i", 0.3545, 0, 0.3242], ["Ti", "4i", 0.3029, 0, 0.6335], ["Bi", "4i", 0.0396, 0, 0.3573], ["Bi", "4i", 0.3309, 0, 0.9619]], "relaxed_in": "r²SCAN", "before_relaxation": {"source": "a calculated one from the Alexandria database", "space_group": "C2/m", "cell": {"a": 14.278, "b": 4.032, "c": 9.604, "beta": 130.41}, "sites": [["Hf", "2a", 0, 0, 0], ["Hf", "4i", 0.3452, 0, 0.328], ["Ti", "4i", 0.3117, 0, 0.6415], ["Bi", "4i", 0.0343, 0, 0.3544], ["Bi", "4i", 0.3343, 0, 0.9694]]}}, "values": {"formation_energy_eV_per_atom": -0.163, "energy_above_hull_meV_per_atom": 86, "cohesive_energy_eV_per_atom": 4.34, "band_gap_eV": 0.0, "states_at_fermi_level_per_eV_per_atom": 0.61, "unenhanced_sommerfeld_coefficient_mJ_per_K2_per_mol_of_atoms": 1.43, "density_g_per_cm3": 11.65, "volume_Å3_per_atom": 23.24, "magnetic_order": "antiferromagnetic", "kind_of_order_is_decided_in_this_method": true, "net_moment_μB_per_formula_unit": 0.0, "formation_energy_with_spin_orbit_eV_per_atom": -0.131, "band_gap_with_spin_orbit_eV": 0.0, "states_at_fermi_level_with_spin_orbit_per_eV_per_atom": 0.61, "dimensions_of_bonding": 3, "is_polar": false, "nearest_neighbours_Å": {"Ti–Ti": 2.78, "Ti–Bi": 2.88, "Hf–Bi": 2.97}, "neighbours": {"Hf1": "6 Bi (4 at 2.97 and 2 at 3.07 Å) and 4 Ti at 3.41 Å", "Hf2": "7 Bi at 3.04 to 3.24 Å, 3 Ti (2 at 3.21 and 1 at 3.46 Å) and 1 Hf at 3.35 Å", "Ti": "2 Ti at 2.78 Å, 4 Bi (1 at 2.88, 2 at 2.96 and 1 at 2.98 Å) and 5 Hf (2 at 3.21, 2 at 3.41 and 1 at 3.46 Å)", "Bi1": "3 Ti (2 at 2.96 and 1 at 2.98 Å), 5 Hf (1 at 3.07, 2 at 3.08 and 2 at 3.17 Å) and 3 Bi (1 at 3.54 and 2 at 3.58 Å)", "Bi2": "1 Ti at 2.88 Å, 5 Hf (2 at 2.97, 2 at 3.04 and 1 at 3.24 Å) and 2 Bi at 3.46 Å"}, "lowest_mixture_of_other_formulas": [{"formula": "HfBi", "space_group": "Cmcm", "share_of_atoms": 0.667, "formation_energy_eV_per_atom": -0.25, "structure_is_from": "the Materials Project"}, {"formula": "Ti2Bi", "space_group": "I4/mmm", "share_of_atoms": 0.333, "formation_energy_eV_per_atom": -0.248, "structure_is_from": "the Materials Project"}], "energy_above_that_mixture_meV_per_atom": 86}, "run_times": {"relaxation_and_ground_state": ["The learned potential PET-MAD, first guess at the structure, which DFT may not use (9 atoms): 9 s on 4 vCPUs (AMD EPYC).", "r²SCAN single point, 2 runs (9 atoms): 28 s (160 k-points, light settings) and 30 s (48 k-points, spin-polarised) on 4 vCPUs (Intel Xeon).", "r²SCAN single point, 13 runs (spin-polarised): from 14 s (9 atoms, 160 k-points, light settings) to 2.1 min (18 atoms, 216 k-points) on 16 vCPUs (Intel Xeon), summing to 9.8 min.", "r²SCAN relaxation, 2 runs (spin-polarised): 69 s (9 atoms, 192 k-points, 9 steps) and 2.5 min (18 atoms, 216 k-points, 4 steps) on 16 vCPUs (Intel Xeon).", "r²SCAN single point, 2 runs (18 atoms, 80 k-points, spin-polarised, light settings): 2.1 to 3.1 min each on 16 vCPUs (Intel Xeon).", "r²SCAN single point with band energies (18 atoms, 216 k-points, bands at 159 k-points, spin-polarised): 3.2 min on 16 vCPUs (Intel Xeon).", "r²SCAN single point with density of states (18 atoms, 48 k-points, 384-point k-mesh for the density of states, spin-polarised): 79 s on 16 vCPUs (Intel Xeon).", "r²SCAN+SOC single point with density of states (18 atoms, 48 k-points, 384-point k-mesh for the density of states): 4.8 min on 16 vCPUs (Intel Xeon).", "Together these used 7.6 vCPU-hours."]}}